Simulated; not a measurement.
{"formula": "KGePo3", "space_group": "P-1", "property": "relaxed structure and formation energy", "method": {"name": "r²SCAN+rVV10", "program": "our DFT code", "known_error": "On compounds with a large volume per atom in our tests, it missed measured formation enthalpies by 0.06 eV per atom and volumes by 1.7% on average."}, "notes": ["The values with spin–orbit coupling rest on a further run, with no atom moved. All the others leave it out. In our tests on six compounds, our DFT code and VASP differed by 0.01 eV per atom on average in the coupling's effect on the formation energy.", "The hull is built from a list of measured and predicted phases of these elements, in the same method. Most of those were relaxed by a learned potential and then loosely by DFT, which in a few left the potential's cell as it was.", "Without spin–orbit coupling, which lowers free atoms of Tl, Pb, Bi and Po, the cohesive energy is too high.", "The density takes Po's mass number as 209.", "A label such as Po1 counts that element's sites, in the structure's order.", "Our list of phases has no other structure of this formula, so none was compared.", "Nearly all the compounds of Po from which the hull is built are copies of like elements' compounds, so a missing competing phase is likelier than usual.", "Polonium has no stable isotope, so this crystal is radioactive.", "Its two gaps alone don't show whether spin–orbit coupling has inverted the bands.", "Without spin–orbit coupling, the gap in r²SCAN+rVV10 of a compound of Pb, Bi or Po can be far wider than the real one, as it is in PbTe and Bi₂Te₃."], "caution": "Some of these results are doubtful; see the notes after them.", "structure": {"cell": {"a": 7.487, "b": 7.749, "c": 8.201, "alpha": 107.33, "beta": 114.66, "gamma": 103.54}, "sites": [["K", "2i", 0.227, 0.2283, 0.3042], ["Ge", "2i", 0.143, 0.4357, 0.8776], ["Po", "2i", 0.2367, 0.6335, 0.6801], ["Po", "2i", 0.2748, 0.1424, 0.8557], ["Po", "2i", 0.2887, 0.7266, 0.249]], "relaxed_in": "r²SCAN+rVV10", "before_relaxation": {"source": "a guess, made by putting other elements into another crystal's structure, with its cell estimated from like compounds, by learned potentials and a fit to DFT's volumes", "space_group": "P-1", "cell": {"a": 7.526, "b": 7.866, "c": 8.169, "alpha": 107.23, "beta": 114.56, "gamma": 102.64}, "sites": [["K", "2i", 0.2248, 0.2196, 0.3059], ["Ge", "2i", 0.1476, 0.4316, 0.8776], ["Po", "2i", 0.2295, 0.6267, 0.6796], ["Po", "2i", 0.2729, 0.14, 0.8512], ["Po", "2i", 0.2744, 0.7104, 0.2431]]}}, "values": {"formation_energy_eV_per_atom": -0.328, "energy_above_hull_meV_per_atom": 57, "cohesive_energy_eV_per_atom": 2.79, "band_gap_eV": 0.4, "gap_is_direct": false, "least_direct_gap_eV": 0.59, "density_g_per_cm3": 6.53, "volume_Å3_per_atom": 37.59, "magnetic_order": "none", "formation_energy_with_spin_orbit_eV_per_atom": -0.278, "band_gap_with_spin_orbit_eV": 0.33, "least_direct_gap_with_spin_orbit_eV": 0.39, "dimensions_of_bonding": 3, "is_polar": false, "nearest_neighbours_Å": {"Ge–Po": 2.67, "K–Po": 3.56}, "neighbours": {"K": "8 Po at 3.56 to 3.96 Å, 1 Ge at 4.15 Å and 2 K at 4.20 and 4.32 Å [1 more Ge at 4.35 Å]", "Ge": "4 Po at 2.67 to 2.76 Å [tetrahedron, angles 98 to 119°]", "Po1": "1 Ge at 2.72 Å, 3 Po (1 at 3.12, 1 at 3.52 and 1 at 3.67 Å) and 3 K (1 at 3.65, 1 at 3.84 and 1 at 3.91 Å)", "Po2": "1 Ge at 2.67 Å, 3 Po (1 at 3.52, 1 at 3.67 and 1 at 3.71 Å) and 2 K at 3.56 and 3.72 Å", "Po3": "2 Ge at 2.74 and 2.76 Å (82° apart), 2 Po at 3.71 and 3.96 Å and 3 K (1 at 3.78, 1 at 3.94 and 1 at 3.96 Å)"}, "shortest_distances_of_other_pairs_Å": {"Ge–Ge": 3.61}, "lowest_mixture_of_other_formulas": [{"formula": "K2Po3", "space_group": "Pnma", "share_of_atoms": 0.5, "formation_energy_eV_per_atom": -0.755, "structure_is_by_analogy": true}, {"formula": "Po", "space_group": "P3_221", "share_of_atoms": 0.3, "formation_energy_eV_per_atom": -0.024, "lies_below_the_elements_reference": true, "structure_is_by_analogy": true}, {"formula": "Ge", "share_of_atoms": 0.2}], "energy_above_that_mixture_meV_per_atom": 57}, "notes_on_the_results": {"notes": ["DFT reaches this structure both by itself and after a learned potential has taken the relaxation's first steps. No distortion of lower symmetry was looked for, except any that an order of spins or orbitals brings, so the crystal may be unstable against one.", "With a gap as narrow as this crystal's, r²SCAN+rVV10 can put the wrong valley lowest, as it does in Ge.", "The formation energy is relative to bcc K, diamond Ge and simple cubic Po.", "The relaxed crystal is itself among the listed phases, one built by analogy with a form of KGeTe₃.", "No moments survive from a start with parallel spins.", "The band gap is indirect, from a point near k = (0.32, 0.03, −0.52) to a point near k = (0.02, 0.04, 0.15). The least direct gap lies at a point near k = (0, 0.03, 0.17). Here k is in the reciprocal axes of the conventional cell."]}, "run_times": {"relaxation_and_ground_state": ["The learned potential PET-MAD, first guess at the structure, which DFT may not use (10 atoms): 10 s on 4 vCPUs (Intel Xeon).", "Our DFT code, r²SCAN+rVV10 single point, 2 runs (10 atoms, 3×3×3 k-mesh, spin-polarised): 44 to 46 s each on 16 vCPUs (Intel Xeon).", "Our DFT code, r²SCAN+rVV10 single point (10 atoms, 36 k-points): 60 s on 4 vCPUs (Intel Xeon).", "Our DFT code, r²SCAN+rVV10 relaxation, unconverged (10 atoms, 4×4×4 k-mesh, 30 steps): 8.6 min on 16 vCPUs (Intel Xeon).", "Our DFT code, r²SCAN+rVV10 relaxation, 3 runs (10 atoms): from 51 s (5×5×5 k-mesh, 2 steps) to 6.3 min (4×4×4 k-mesh, 19 steps) on 16 vCPUs (Intel Xeon), summing to 8.8 min.", "Our DFT code, r²SCAN+rVV10 single point with band energies, 4 runs (10 atoms, 64 k-points): from 26 s (bands at 15 k-points) to 54 s (bands at 204 k-points) on 16 vCPUs (Intel Xeon), summing to 2.5 min.", "Our DFT code, r²SCAN+rVV10+SOC single point with band energies, 2 runs (10 atoms, 36 k-points): 2.1 min (bands at 15 k-points) and 26 min (with a search for the band edges over many further k-points) on 16 vCPUs.", "Together these used 13 vCPU-hours."]}}